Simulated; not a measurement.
{"formula": "SrEu(CN2)Br2", "space_group": "Cm", "property": "effective masses", "method": {"name": "r²SCAN without spin–orbit coupling or phonons, as the bare bands' conductivity masses, averaged over each edge's carriers at 300 K", "program": "The DFT code and BoltzTraP2 26.3.1", "known_error": "We have no test on magnets or on bands as narrow as its holes', whose masses depend strongly on the functional, and whose real carriers often hop as small polarons."}, "notes": ["A carrier's mass is the harmonic mean over directions.", "The distance to the next band is the least at one k-point, among the states within 0.1 eV of the edge.", "A density-of-states mass is that of one band with both spins which would hold as many carriers.", "Spin–orbit coupling on its heavy atoms can change the masses markedly.", "The moments are held in their order, which a real crystal may have lost at 300 K. Another order, even of nearly the same energy, can halve or double a heavy mass.", "Values are capped at 50 mₑ. A heavier mass is only rough, and the interpolation's noise can make it far too light.", "r²SCAN puts europium's filled 4f states too high, so the holes here may be theirs where a real crystal's aren't.", "Coordinates of k are in the reciprocal axes of the conventional cell.", "The remaining notes are on the crystal's structure and ground state.", "r²SCAN can make the volume of a compound of divalent Eu 5% too small.", "r²SCAN puts europium's filled 4f states too high, so the real gap may be much wider than r²SCAN's.", "r²SCAN can choose the wrong magnetic order, or give one to a crystal that really has none."], "caution": "Some of these results are doubtful; see the notes after them.", "structure": {"cell": {"a": 9.924, "b": 4.312, "c": 7.496, "beta": 97.33}, "sites": [["Sr", "2a", 0, 0, 0], ["Eu", "2a", 0.3622, 0, 0.5709], ["C", "2a", 0.6807, 0, 0.7833], ["N", "2a", 0.5664, 0, 0.8305], ["N", "2a", 0.7951, 0, 0.7359], ["Br", "2a", 0.0528, 0, 0.4387], ["Br", "2a", 0.3104, 0, 0.1374]], "relaxed_in": "r²SCAN", "starting_structure": "a calculated one from the Open Quantum Materials Database"}, "values": {"electron_mass_mₑ": 0.51, "electron_masses_by_direction_mₑ": {"along b": 0.38, "at 16° from [101]": 0.51, "along [10−1]": 0.76}, "electron_density_of_states_mass_mₑ": 0.32, "effective_density_of_conduction_states_at_300_K_per_cm3": 4.5e+18, "conduction_bottom_at": "Γ", "distance_to_the_next_conduction_band_of_its_spin_eV": 0.35, "distance_to_the_conduction_bottom_of_the_other_spin_eV": 0.19, "hole_mass_mₑ": 48, "hole_masses_by_direction_mₑ": {"along a": 26, "along b": 45, "normal to the ab plane": "over 50"}, "hole_density_of_states_mass_mₑ": 17, "effective_density_of_valence_states_at_300_K_per_cm3": 1.7e+21, "valence_top_at": "zone-boundary point k = (1, 0, 0)", "distance_to_the_next_valence_band_of_its_spin_eV": 0.0, "distance_to_the_valence_top_of_the_other_spin_eV": "over 3"}, "ground_state": {"method": "r²SCAN", "program": "dft", "energy_above_hull_meV_per_atom": 1, "magnetic_order": "ferromagnetic", "kind_of_order_is_decided_in_this_method": false}, "notes_on_the_results": {"notes": ["Holes, whose edge lies at the zone-boundary point k = (1, 0, 0): 26.1 mₑ along a, 45.0 along b and 500 normal to the ab plane, with a harmonic mean of 48.0. Their density-of-states mass, that of one band with both spins which would hold as many carriers as all their valleys do, is 16.7 mₑ. At the edge's own wavevector, the next band of its spin lies 0.06 eV lower. Among the states within 0.1 eV of the edge, that vertical distance falls to zero. The other spin's edge lies about 3.26 eV lower.", "The gap of these bands, 1.28 eV, is well under HSE06's, 3.18, so their edges may be other states than the real ones, or have other shapes.", "The remaining notes are on the crystal's structure and ground state.", "The magnetic order is undecided, since the lowest states are too close to rank with confidence.", "The gap depends on the order: in r²SCAN and on the same k-points, another state, with opposed spins and no net moment, has a gap that is 0.09 eV wider."]}, "run_times": {"this_property": ["r²SCAN single point with band energies, 6 runs (7 atoms, 288 k-points, spin-polarised): from 14 s (bands at 1 k-point) to 30 s (bands at 320 k-points) on 16 vCPUs, summing to 2.2 min.", "BoltzTraP2, band interpolation and Boltzmann transport (7 atoms, 10 bands, 485 irreducible k-points): 9 s on 4 vCPUs (Intel Xeon).", "Together these used 36 vCPU-minutes."]}}